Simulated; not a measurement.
{"material": "perovskite SrTiO₃ with 4 Ba for Sr in 8 formula units, with its cations in a quasi-random order, as a (001) film clamped to the lattice of SrRuO₃", "wanted": "its permittivity, soft modes and gap, as a capacitor's dielectric", "series": ["perovskite SrTiO₃ with 4 Ba for Sr in 8 formula units, with its cations in a quasi-random order, as a (hkl) film clamped to the lattice of SrRuO₃: the film's plane changes", "perovskite SrTiO₃ with 4 Ba for Sr in 8 formula units, with its cations in a quasi-random order, as a (001) film clamped to the lattice of an electrode: the electrode changes", "perovskite SrTiO₃ with n times 1 Ba for Sr, with its cations in a quasi-random order, as a (001) film clamped to the lattice of SrRuO₃: the share changes", "perovskite SrTiO₃ with 4 M for Sr in 8 formula units, with its cations in a quasi-random order, as a (001) film clamped to the lattice of SrRuO₃: M changes"], "method": "Plane-wave PAW DFT in VASP 6.6.1 (a patched build, r10), at 0 K and without spin, in a neutral periodic cell, Sr₄Ba₄Ti₈O₂₄. It has a cutoff of 600 eV, mostly the GW potentials, a correction for Pulay stress, and 8 k-points, moved a quarter of a step off Γ. Its cations' order is the one in that cell whose pair correlations are nearest to a random alloy's. The learned potential PET-MAD searched for distortions from 33 shaken starts, and PBEsol relaxed its lowest 2 minima and went on from the lowest. As the cell repeats, its added Ba atoms form an endless network of sites under 4 Å apart. Each functional relaxed the atoms and the lattice itself, and went on downhill wherever a vibration at Γ was unstable, alone or with a strain, whose stiffness was taken from the learned potential. So only distortions with this cell's period were tried. The film is a bulk cell with no surfaces, which can stretch and shear out of its plane. Its strain is counted from the stress-free cell's lattice in the same functional, made cubic at its own volume, and is positive in tension. The electrode gives only its lattice, which is relaxed in that functional without spin. The misfit is between the two crystals' lattices, each averaged to its ideal phase's symmetry. Force constants are by central differences: along all 117 directions in PBEsol, and along the soft and polar ones (16 in r²SCAN+rVV10 and 20 in the LDA) in the others, with PBEsol's between the rest. Optical permittivities and Born charges are by perturbation theory, which VASP doesn't have for meta-GGAs. So each permittivity that is labelled r²SCAN+rVV10 has that functional's structure and forces, but PBEsol's optical part and Born charges on that structure. For fields of 1 MV/cm, the atoms are relaxed at fixed strain under the field's forces on their zero-field Born charges, with the symmetry that the field leaves. Gaps are on a finer mesh through Γ. A hybrid's is for the r²SCAN+rVV10 structure, as PBEsol's gap there plus the hybrid's change from it on a coarse mesh. The dielectric-dependent hybrid is PBE0 with its share of exact exchange set to 1 over PBEsol's mean optical permittivity there.", "definitions": "Permittivities are relative and at fixed strain, for one domain with classical ions at 0 K, and have no part from moving walls, hopping defects or carriers. a, b and c are the conventional axes of the ideal perovskite structure, as this cell deforms them. Where it shears them, values along a, b and c are along the three perpendicular directions that lie nearest to them. A mean is a third of the trace. A numerical range is for every force constant being 0.1 eV/Å² stiffer or softer, and a permittivity is given as over a value where a direction that carries a dipole is too flat to resolve. The permittivity between two fields is the change in electric displacement over the change in field, each applied to the relaxed cell. An axis's soft mode is the lowest transverse vibration that gives at least a tenth of the ions' permittivity along it, or else the one that gives most. Where several give about a tenth, a slight change in the forces can change which that is. Even with no strain, a film's plane can split equal vibrations, and so their share. A negative frequency is an imaginary one. A polar distortion is one that allows a polarisation which the ions on their ideal sites wouldn't, and may be only a dopant's off-centring. Shifts are from the nearest ideal sites, less the anions' mean shift. Their polarisation has no part from the electrons, and includes that of the atoms that move around a dopant or vacancy, which isn't ferroelectricity. Space groups hold within 0.012 Å, and coordinations are Hoppe's effective ones. A cell's framework is the bonds of the cations on Ti's sites, up to 1.3 times each one's mean length. The cell counts as its phase while it keeps most of the ideal framework's bonds, gains few others, and keeps roughly its shape, so it may be tilted, distorted, or rebuilt around a dopant.", "known_errors": ["Against measurements, where the first method is judged by marks that were set beforehand. In these checks alone, a cell with any polar distortion counts as having a 1/ε of 0, since none of the measured crystals is ferroelectric.", "1/ε of titanates and KTaO₃ at room temperature, in r²SCAN+rVV10, PBEsol and the LDA: 5 values are off by a mean 46%, 61% and 32%, or with signs −43%, −61% and −12% (mark 20%). That misses. Scored again afterwards, with each polar cell's own permittivity: 5 values are off by a mean 36%, 42% and 32%, or with signs −33%, −41% and −12%.", "1/ε of rutile, titanates and BaZrO₃ under 50 K, in r²SCAN+rVV10, PBEsol and the LDA: 6 values are off by a mean 32%, 49% and 31%, or with signs −27%, −49% and −2.7% (mark 20%). That misses.", "1/ε between undoped oxides or their axes, in r²SCAN+rVV10, PBEsol and the LDA: 20 changes are off by 23%, 24% and 26% of their mean size (mark 50%); the sign is right in 20, 20 and 20 of 20 (mark 80%). That passes. Scored again afterwards, with each polar cell's own permittivity: 20 changes are off by 24%, 26% and 26% of their mean size; the sign is right in 20, 19 and 20 of 20.", "1/ε with doping or alloying, in rutile, perovskites and MgO, where Al in rutile has only a sign, in r²SCAN+rVV10, PBEsol and the LDA: 7 changes are off by 132%, 122% and 136% of their mean size (mark 50%); the sign is right in 8, 5 and 7 of 10 (mark 80%). That misses. Scored again afterwards, with each polar cell's own permittivity: 7 changes are off by 62%, 72% and 63% of their mean size; the sign is right in 8, 6 and 7 of 10.", "Whether a crystal, alloy or strained film is ferroelectric when cold, in r²SCAN+rVV10, PBEsol and the LDA: it's right in 17, 15 and 17 of 19 (mark 80%). That passes.", "Anatase's soft mode under strain, with no measurement on strained rutile, in r²SCAN+rVV10, PBEsol and the LDA: 3 changes are off by 113%, 121% and 62% of their mean size (mark 50%); the sign is right in 3, 3 and 3 of 3 (mark 100%). That misses.", "SrTiO₃'s permittivity between ±1 MV/cm at room temperature, from a fit that is probably extrapolated, and which of two directions in rutile a field lowers more, in r²SCAN+rVV10, PBEsol and the LDA: 1 value is off by 39%, 54% and 17%, or with signs 39%, 54% and 17% (mark 30%); the sign is right in 1, 1 and 1 of 1 (mark 100%). That misses.", "Undoped oxides' soft modes at room temperature, in r²SCAN+rVV10, PBEsol and the LDA: 11 values are off by a mean 17%, 27% and 15%, or with signs −14%, −27% and −9% (mark 15%). That misses.", "Lattice constants from rutile to RuO₂, IrO₂ and SnO₂, in r²SCAN+rVV10, PBEsol and the LDA: 6 changes are off by 10%, 17% and 16% of their mean size (mark 20%); the sign is right in 6, 6 and 6 of 6 (mark 100%). That passes.", "Undoped oxides' lattice constants at room temperature, in r²SCAN+rVV10, PBEsol and the LDA: 12 values are off by a mean 0.2%, 0.3% and 1.2%, or with signs −0.2%, −0.3% and −1.2% (mark 0.5%). That passes.", "Undoped oxides' optical permittivity, which for the first method is PBEsol's on its structure, in r²SCAN+rVV10, PBEsol and the LDA: 7 values are off by a mean 15%, 16% and 15%, or with signs 15%, 16% and 15% (mark 10%). That misses.", "Undoped oxides' gaps, mostly optical ones, in HSE06, the dielectric-dependent hybrid, r²SCAN+rVV10, PBEsol and the LDA: 18 values are off by a mean 8%, 6%, 29%, 42% and 40%, or with signs −2.6%, 3.0%, −29%, −42% and −40% (mark 10%); 11 changes are off by 38%, 20%, 38%, 48% and 43% of their mean size (mark 50%); the sign is right in 10, 11, 10, 9 and 10 of 11 (mark 80%). That passes.", "Undoped SrTiO₃ is slightly ferroelectric here in r²SCAN+rVV10 and PBEsol, but not in the LDA, so a change that undoes this can raise its permittivity. The real crystal isn't polar even when cold, because of its ions' quantum motion, which is left out here.", "A ferroelectric cell's permittivity is that of one frozen domain. So a dopant or strain that makes it more polar can lower it here, and yet raise it at room temperature, by bringing the Curie point nearer. No such permittivity has a check against measurements.", "A finer k-mesh moved a soft mode's force constant by up to 0.1 eV/Å² in rutile, anatase and SrTiO₃, which is about 3% of a permittivity of 100, and 30% of one of 1,000. Equivalent axes can differ by as much. Four cases were repeated whole on finer meshes, which moved their gaps by under 1%.", "In the first 63 repeats in Quantum ESPRESSO, with other potentials, PBEsol's 1/ε differed by a median 3%. Soft crystals differed more: KTaO₃'s permittivity was about 330 here and 2,500 there, and BaO's 109 and 75.", "A doped cell is one arrangement, and not an average over them. So the arrangement, and the cell's shape, can decide the sign of a change, and of a trend with the share.", "The learned potential slightly favours polar forms. Of the first 135 cells that were searched again from another seed, two ended lower, by 1 and 4 meV per formula unit. "], "doubts": ["Some of these results are doubtful; see the notes after them."], "static_permittivity_normal_to_the_film": {"r²SCAN+rVV10": 37.9, "PBEsol": 39.9, "LDA": 56.8}, "static_permittivity_along_a_b_c": {"r²SCAN+rVV10": [425, 425, 37.9], "PBEsol": [436, 436, 39.9], "LDA": [211, 211, 56.8]}, "mean_static_permittivity": {"r²SCAN+rVV10": 296, "PBEsol": 304, "LDA": 160}, "optical_permittivity_along_a_b_c": {"PBEsol on the r²SCAN+rVV10 structure": [6.34, 6.34, 5.71], "PBEsol": [6.33, 6.33, 5.7], "LDA": [6.43, 6.43, 5.95]}, "normal to the film": {"static_permittivity's_numerical_range": {"r²SCAN+rVV10": [37.3, 38.6], "PBEsol": [39.1, 40.7], "LDA": [55.4, 58.3]}, "permittivity_between_fields_of_±1_MV_per_cm": {"r²SCAN+rVV10": 38.1, "PBEsol": 40.0, "LDA": 61.7}, "polarisation_gained_in_each_field_uC_per_cm2": {"r²SCAN+rVV10": [3.55, 3.03], "PBEsol": [3.72, 3.19], "LDA": [6.53, 4.22]}, "energy_stored_in_each_field_J_per_cm3": {"r²SCAN+rVV10": [1.85, 1.44], "PBEsol": [1.9, 1.54], "LDA": [3.61, 1.98]}}, "soft_mode_along_a_b_c_per_cm": {"r²SCAN+rVV10": [77, 77, 165], "PBEsol": [74, 74, 154], "LDA": [98, 98, 106]}, "its_share_of_the_ions'_permittivity": {"r²SCAN+rVV10": [0.95, 0.95, 0.25], "PBEsol": [0.94, 0.94, 0.3], "LDA": [0.44, 0.44, 0.12]}, "the_cell's_lowest_and_highest_optical_vibration_per_cm": {"PBEsol": [74, 805]}, "gap_eV": {"r²SCAN+rVV10": 2.27, "PBEsol": 1.87, "LDA": 1.85, "HSE06": 3.38, "dielectric-dependent hybrid": 3.33}, "dielectric-dependent_hybrid's_share_of_exact_exchange": 0.163, "space_group": {"r²SCAN+rVV10": "P4_2mc, with a polar distortion", "PBEsol": "P4_2mc, with a polar distortion", "LDA": "P4_2mc, with a polar distortion"}, "a_b_c_A": {"r²SCAN+rVV10": [3.91, 3.91, 4.009], "PBEsol": [3.9, 3.9, 4.003], "LDA": [3.864, 3.864, 3.948]}, "angles_deg": {"r²SCAN+rVV10": [90.0, 90.0, 90.0], "PBEsol": [90.0, 90.0, 90.0], "LDA": [90.0, 90.0, 90.0]}, "volume_per_formula_unit_A3": {"r²SCAN+rVV10": 61.28, "PBEsol": 60.88, "LDA": 58.95}, "mean_polar_shift_of_Ti_along_a_b_c_A": {"r²SCAN+rVV10": [0.0, 0.0, -0.138], "PBEsol": [0.0, 0.0, -0.142], "LDA": [0.0, 0.0, -0.109]}, "polarisation_of_the_ions'_shifts_by_formal_charges_uC_per_cm2": {"r²SCAN+rVV10": 19.6, "PBEsol": 20.8, "LDA": 16.4}, "mean_angle_at_the_anions_that_join_octahedra_deg": {"r²SCAN+rVV10": 173.9, "PBEsol": 173.7, "LDA": 174.8}, "as_a_film": {"normal_along_a_b_c": [0.0, 0.0, 1.0], "electrode's_a_A": {"r²SCAN+rVV10": [3.91], "PBEsol": [3.9], "LDA": [3.864]}, "strain_of_a_that_sets_the_plane_percent": {"r²SCAN+rVV10": [-1.03], "PBEsol": [-1.04], "LDA": [-0.94]}, "mean_stress_in_the_plane_GPa": {"r²SCAN+rVV10": -1.8, "PBEsol": -1.7, "LDA": -2.7}, "energy_over_the_stress-free_cell_meV_per_formula_unit": {"r²SCAN+rVV10": 5.2, "PBEsol": 4.9, "LDA": 7.3}}, "what_explains_them_in_r²SCAN+rVV10": {"by_element": {"Sr": {"mean_bond_A": 2.753, "shortest_bond_A": 2.68, "coordination": 11.7, "largest_shift_A": 0.13, "mean_PBEsol_born_charge_along_a_b_c_e": [2.57, 2.57, 2.62]}, "Ba": {"mean_bond_A": 2.809, "shortest_bond_A": 2.743, "coordination": 11.9, "largest_shift_A": 0.08, "mean_PBEsol_born_charge_along_a_b_c_e": [2.74, 2.74, 2.85]}, "Ti": {"mean_bond_A": 1.949, "shortest_bond_A": 1.853, "coordination": 5.6, "largest_shift_A": 0.14, "mean_PBEsol_born_charge_along_a_b_c_e": [7.12, 7.12, 5.94]}, "O": {"largest_shift_A": 0.07, "mean_PBEsol_born_charge_along_a_b_c_e": [-3.26, -3.26, -2.89]}}, "framework's_bonds": {"ideal": 48, "lost": 0, "new": 0}, "valence_edge": {"over_the_mean_potential_at_the_oxygen_cores_eV": 122.25, "elements'_shares": {"O": 0.99}}, "conduction_edge": {"over_the_mean_potential_at_the_oxygen_cores_eV": 124.52, "elements'_shares": {"Ti": 0.96}}}, "changes": {"from": "perovskite SrTiO₃ with 4 Ba for Sr in 8 formula units, with its cations in a quasi-random order, as a (001) film at 0% biaxial strain", "1000 over the static permittivity normal to the film": {"r²SCAN+rVV10": 16.7, "PBEsol": 15.8, "LDA": 13.6, "methods_agree_on_the_sign": "yes"}, "1000 over the mean static permittivity": {"r²SCAN+rVV10": -5.8, "PBEsol": -5.5, "LDA": 2.5, "methods_agree_on_the_sign": "no"}, "the permittivity between fields of ±1 MV/cm normal to the film": {"r²SCAN+rVV10": -234.9, "PBEsol": -242.0, "LDA": -194.3, "methods_agree_on_the_sign": "yes"}, "the gap, in eV": {"r²SCAN+rVV10": -0.24, "PBEsol": -0.25, "LDA": -0.1, "HSE06": -0.24, "dielectric-dependent hybrid": -0.25, "methods_agree_on_the_sign": "yes"}}, "r²SCAN+rVV10_structure": {"cell_A": [[7.819, 0.0, 0.0], [0.0, 7.819, 0.0], [0.0, 0.0, 8.019]], "fractional_positions": {"Sr": "0.0000 0.0000 0.9915; 0.0000 0.0000 0.4915; 0.0000 0.5000 0.4901; 0.5000 0.0000 0.9901", "Ba": "0.0000 0.5000 0.9966; 0.5000 0.0000 0.4966; 0.5000 0.5000 0.9960; 0.5000 0.5000 0.4960", "Ti": "0.2481 0.2470 0.2387; 0.2470 0.2481 0.7387; 0.2481 0.7530 0.2387; 0.2470 0.7519 0.7387; 0.7519 0.2470 0.2387; 0.7530 0.2481 0.7387; 0.7519 0.7530 0.2387; 0.7530 0.7519 0.7387", "O": "0.2490 0.2416 0.0077; 0.0000 0.2484 0.2561; 0.2440 0.0000 0.2567; 0.2416 0.2490 0.5077; 0.0000 0.2440 0.7567; 0.2484 0.0000 0.7561; 0.2490 0.7584 0.0077; 0.0000 0.7516 0.2561; 0.2468 0.5000 0.2548; 0.2416 0.7510 0.5077; 0.0000 0.7560 0.7567; 0.2458 0.5000 0.7525; 0.7510 0.2416 0.0077; 0.5000 0.2458 0.2525; 0.7560 0.0000 0.2567; 0.7584 0.2490 0.5077; 0.5000 0.2468 0.7548; 0.7516 0.0000 0.7561; 0.7510 0.7584 0.0077; 0.5000 0.7542 0.2525; 0.7532 0.5000 0.2548; 0.7584 0.7510 0.5077; 0.5000 0.7532 0.7548; 0.7542 0.5000 0.7525"}}, "notes_on_the_results": {"doubts": ["The dopants have one of several orientations to the film, the same at every strain. In the stress-free cell, PBEsol's permittivity is 93.8 normal to this plane, and 93.8 to 127 over the planes that are equivalent without dopants or distortions.", "In r²SCAN+rVV10, PBEsol and the LDA the cell is polar, so its permittivity may be a frozen ferroelectric's, and far from that at room temperature."]}, "run_times": ["a search with the learned potential PET-MAD, 3 runs (20 to 40 atoms): 105 to 214 s each on 16 vCPUs (AMD EPYC, Intel Xeon).", "PBEsol relaxation in VASP, 6 runs (40 atoms): 302 to 615 s each on 32 vCPUs (AMD EPYC, Intel Xeon).", "PBEsol forces on displaced atoms in VASP, 10 runs (40 atoms): 1,322 to 3,029 s each on 32 vCPUs (AMD EPYC, Intel Xeon).", "PBEsol relaxation in VASP (20 atoms): 1,332 s on 16 vCPUs (AMD EPYC).", "r²SCAN+rVV10 relaxation in VASP, 2 runs (40 atoms): 1,764 to 1,795 s each on 32 vCPUs (AMD EPYC).", "PBEsol permittivity and Born charges by perturbation theory in VASP, 3 runs (40 atoms): 2,575 to 9,517 s each on 32 vCPUs (AMD EPYC).", "r²SCAN+rVV10 forces on displaced atoms in VASP, 8 runs (40 atoms): 866 to 2,103 s each on 32 vCPUs (AMD EPYC, Intel Xeon).", "r²SCAN+rVV10 relaxation in VASP (20 atoms): 2,132 s on 16 vCPUs (Intel Xeon).", "r²SCAN+rVV10 relaxation under constant forces in VASP, 2 runs (40 atoms): 975 to 1,605 s each on 32 vCPUs (Intel Xeon).", "r²SCAN+rVV10 levels on a fine mesh in VASP (40 atoms): 957 s on 32 vCPUs (AMD EPYC).", "PBEsol relaxation under constant forces in VASP, 2 runs (40 atoms): 294 to 377 s each on 32 vCPUs (AMD EPYC, Intel Xeon).", "PBEsol levels on a fine mesh in VASP, 3 runs (40 atoms): 710 to 995 s each on 32 vCPUs (AMD EPYC).", "LDA relaxation in VASP, 2 runs (40 atoms): 832 to 1,263 s each on 32 vCPUs (AMD EPYC).", "LDA forces on displaced atoms in VASP, 4 runs (40 atoms): 278 to 1,559 s each on 32 vCPUs (AMD EPYC).", "LDA relaxation in VASP (20 atoms): 1,963 s on 16 vCPUs (AMD EPYC).", "LDA permittivity and Born charges by perturbation theory in VASP (40 atoms): 1,442 s on 32 vCPUs (AMD EPYC).", "LDA relaxation under constant forces in VASP, 2 runs (40 atoms): 241 to 307 s each on 32 vCPUs (AMD EPYC, Intel Xeon).", "LDA levels on a fine mesh in VASP (40 atoms): 776 s on 32 vCPUs (AMD EPYC).", "HSE06 single point in VASP, 2 runs (40 atoms): 1,059 to 1,216 s each on 32 vCPUs (AMD EPYC).", "dielectric-dependent hybrid single point in VASP (40 atoms): 917 s on 32 vCPUs (Intel Xeon)."]}